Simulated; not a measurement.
{"formula": "Nd3SbO7", "space_group": "Cmcm", "property": "elastic stiffness", "method": {"name": "r²SCAN, from the stresses under strains of about 1% with the atoms relaxed, at 0 K", "program": "our DFT code", "known_error": "In our tests of r²SCAN on semiconductors and insulators without moments, the bulk modulus was typically 6% from the measured one (167 crystals), and the shear modulus 4%, mostly too high (57)."}, "notes": ["The constants are the independent ones, in Voigt's notation, with x along a and y in the plane of a and b.", "The first three moduli are a polycrystal's, as Hill's means of Reuss's and Voigt's bounds, and they give the sound speeds and the Debye temperature. The hydrostatic bulk modulus is a single crystal's, in the limit of zero pressure. The minimum conductivity is Cahill's estimate of what vibrations alone would carry in the same solid fully disordered, at high temperature, and isn't the crystal's.", "An elastically stable crystal can still have unstable vibrations.", "With 4f held in the core, any softening from those electrons' order or their response to a strain is left out. In our tests on 19 such crystals of trivalent lanthanides, eight of them elements, the bulk modulus was typically 4% from the measured one.", "The values leave out spin–orbit coupling.", "The remaining notes are on the crystal's structure and ground state.", "Nd is calculated as trivalent, with its 4f electrons held in the core, so their moment and levels are left out. Its PAW file is pslibrary's, regenerated with an added f projector that was set by agreement with VASP.", "The gap in r²SCAN is usually too narrow, but the 4f levels that are left out, above all Pr's and Tb's, can really lie inside a wide gap, and make the real one narrower still.", "The ground state's values with spin–orbit coupling are our DFT code's without it, plus the changes that VASP finds in r²SCAN, since our DFT code can't add it with our PAW files that hold 4f electrons in the core."], "values": {"bulk_modulus_GPa": 158, "shear_modulus_GPa": 83.3, "young_modulus_GPa": 213, "poisson_ratio": 0.28, "elastically_stable": true, "elastic_constants_GPa": {"C11": 240, "C12": 100, "C13": 97.0, "C22": 267, "C23": 121, "C33": 284, "C44": 101, "C55": 81.5, "C66": 78.9}, "density_g_per_cm3": 6.88, "hydrostatic_bulk_modulus_GPa": 157, "bulk_modulus_bounds_GPa": [157, 159], "shear_modulus_bounds_GPa": [82.8, 83.8], "universal_anisotropy_index": 0.07, "bulk_over_shear_modulus": 1.89, "young_moduli_along_x_y_z_GPa": [191, 199, 216], "linear_compressibilities_along_x_y_z_per_TPa": [2.63, 1.94, 1.79], "longitudinal_sound_speed_km_per_s": 6.25, "transverse_sound_speed_km_per_s": 3.48, "mean_sound_speed_km_per_s": 3.88, "debye_temperature_K": 472, "minimum_lattice_thermal_conductivity_W_per_m_K": 1.2}, "structure": {"cell": {"a": 7.664, "b": 10.884, "c": 7.712}, "sites": [["Nd", "4a", 0, 0, 0], ["Nd", "8g", 0.2338, 0.2669, 0.25], ["Sb", "4b", 0, 0.5, 0], ["O", "4c", 0, 0.1344, 0.25], ["O", "4c", 0, 0.4391, 0.25], ["O", "4c", 0, 0.8703, 0.25], ["O", "16h", 0.19, 0.3782, 0.5282]], "relaxed_in": "r²SCAN", "starting_structure": "a calculated one from the Materials Project"}, "ground_state": {"method": "r²SCAN", "program": "our DFT code", "energy_above_hull_meV_per_atom": 0, "magnetic_order_without_4f_moments": "none"}, "run_times": {"this_property": ["Our DFT code, r²SCAN relaxation in a fixed cell for the elastic constants, 6 runs (22 atoms, 60 k-points): from 17 s to 29 s (both of those: 5 steps) on 16 vCPUs (AMD EPYC), summing to 2.1 min."]}}